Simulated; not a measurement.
{"formula": "ScZrSnC", "space_group": "P6_3mc", "property": "electron–phonon coupling and superconductivity", "method": {"name": "Harmonic phonons and their coupling to the electrons by linear response in PBEsol, with spin–orbit coupling, and then the isotropic Eliashberg equations, with an assumed μ* of 0.13, the conventional value (arXiv:cond-mat/9604124), which we take at the phonons' root mean square energy", "program": "dft", "known_error": "In our tests on 11 heavy superconductors it gave 0.4 to 3.4 times the measured transition temperatures, and typically 0.8 times."}, "notes": ["The mesh of phonons stands for a supercell 13 Å wide. The electrons' smearing of 0.4 eV, with which the phonons were calculated, can hide a weak charge-density wave. For the sums over the Fermi surface, the phonons and their coupling were interpolated onto a much denser mesh.", "A transition temperature of zero means that none was found down to 0.1 K.", "It's in PBEsol since we don't run r²SCAN's linear response with spin–orbit coupling.", "The remaining notes are on the crystal's structure and ground state.", "r²SCAN puts grey tin, the reference for Sn, about 0.1 eV per atom too far below white tin, the metal (against the real difference in Mehl et al., arXiv:2010.07168). So a metal's formation energy can be about 0.1 eV too high for each Sn atom, as our fit to measured intermetallics also finds, with a wide scatter. That changes its energy above the hull only where elemental Sn is a competing phase."], "caution": "Some of these results are doubtful; see the notes after them.", "values": {"electron_phonon_coupling_lambda": 0.18, "lambda_by_the_element_that_moves": {"Sc": 0.04, "Zr": 0.05, "Sn": 0.06, "C": 0.04}, "three_lowest_branches_share_of_lambda_percent": 17, "most_strongly_coupled_share_of_the_zone_that_gives_half_of_lambda_percent": 37, "superconducting_temperature_K": 0.0, "superconducting_temperature_at_other_mu_star_K": {"0.10": 0, "0.16": 0}, "superconducting_temperature_anisotropic_K": 0.0, "sommerfeld_coefficient_with_phonon_enhancement_mJ_per_K2_per_mol_of_formula_units": 2.8, "states_of_both_spins_at_fermi_level_per_eV_per_atom": 0.25, "plasma_energy_eV": 3.6, "root_mean_square_fermi_speed_1e6_m_per_s": 0.59, "coupling_weighted_logarithmic_mean_phonon_energy_meV": 25, "coupling_weighted_root_mean_square_phonon_energy_meV": 36, "lambda_times_mean_square_phonon_energy_meV2": 230, "phonon_energy_below_which_half_of_lambda_lies_meV": 25, "highest_phonon_energy_meV": 71}, "structure": {"cell": {"a": 3.375, "c": 14.7}, "sites": [["Sc", "2b", "1/3", "2/3", 0], ["Zr", "2b", "1/3", "2/3", 0.333], ["Sn", "2b", "1/3", "2/3", 0.6677], ["C", "2a", 0, 0, 0.4158]], "relaxed_in": "r²SCAN", "starting_structure": "a calculated one from the Open Quantum Materials Database"}, "ground_state": {"method": "r²SCAN", "program": "dft", "energy_above_hull_meV_per_atom": 7, "magnetic_order": "none"}, "notes_on_the_results": {"notes": ["The values aren't for the structure given, but for the one to which it relaxes again in PBEsol without spin–orbit coupling, where its volume is 2.7% smaller.", "With an eighth of the points on the mesh for the Fermi surface, λ comes out 3% higher. The full mesh's density of states is within 3% of the converged one. The phonons' own mesh wasn't refined. At q = (0, 0, 0.5) and q = (0.5, 0, 0.5) in the reciprocal axes of the cell that is given, where a distortion would double the primitive cell, the phonons are merely interpolated, so an instability there could be missed."]}, "run_times": {"this_property": ["PBEsol single point, 2 runs (8 atoms): 4 s (98 k-points) and 13 s (900 k-points) on 4 vCPUs (Intel Xeon).", "PBEsol relaxation (8 atoms, 363 k-points, 6 steps): 12 s on 4 vCPUs (Intel Xeon).", "PBEsol+SOC DFPT electron–phonon coupling with its ground state, Boltzmann resistivity and Eliashberg equations (8 atoms, 128 k-points, 16-point q-mesh, 3,456-point fine k- and q-mesh): 35 min on 60 vCPUs (Intel Xeon).", "Together these used 35 vCPU-hours."]}}